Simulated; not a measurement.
{"formula": "HfO2", "space_group": "P2_1/c", "property": "point defect", "of": {"defect": "La on Hf's site"}, "method": {"name": "r²SCAN supercell at one k-point, searched from several starting structures in PBEsol, corrected for its size, and set against HSE06's band edges, with the energies of the states that are stable or nearly so from a larger supercell of 144 atoms", "program": "VASP 6.6.1, with our DFT code for the band edges and the permittivity, and pydefect 0.10.1 for the correction", "known_error": "Twenty-four acceptors' levels were 0.26 eV from measured ones on average, and mostly too deep, and localised holes were up to 0.8 eV too deep; formation energies were 0.5 eV off for Schottky and Frenkel pairs, nearly all in halides, and a like calculation of neutral oxygen vacancies was 0.8 eV off; those tests had no larger supercell, with which 21 acceptors' error fell from 0.22 to 0.16 eV."}, "notes": ["Charges from +1 to −1 were calculated, in a supercell of 72 atoms whose images lie 9.5 Å apart. There, at one mean-value k-point, away from Γ, VASP relaxed 26 defect structures with PBEsol, and then, with r²SCAN, the best at each charge that the defect held. A relaxation stops, often at its first step in the second functional, once it is predicted to gain under 4 meV more in the first or 8 meV in the second, and that gain is counted. One that runs out of steps may have up to 50 meV left. The size correction (after Kumagai and Oba) uses a static permittivity of 15 to 20 by axis.", "Where La has a partly filled d or f shell, its levels are less sure, since r²SCAN misplaces such a shell.", "The remaining notes are on the crystal's structure and ground state.", "The gap in r²SCAN is typically 20 to 30% too narrow, by our tests."], "caution": "Some of these results are doubtful; see the notes after them.", "structure": {"cell": {"a": 5.115, "b": 5.181, "c": 5.296, "beta": 99.48}, "sites": [["Hf", "4e", 0.2238, 0.0419, 0.2918], ["O", "4e", 0.0519, 0.7424, 0.5216], ["O", "4e", 0.4302, 0.1667, 0.6556]], "relaxed_in": "r²SCAN", "starting_structure": "a measured one from the Crystallography Open Database"}, "values": {"host_band_gap_eV": 5.69, "stable_charges": [1, 0, -1], "transition_levels": [{"charges": "+1/0", "above_valence_band_eV": null, "below_conduction_band_eV": null}, {"charges": "0/-1", "above_valence_band_eV": 0.79, "below_conduction_band_eV": 4.9, "kind": "hole localised at the defect"}], "formation_energy_with_fermi_level_at_valence_band_top_eV": {"+1": 2.7, "0": 3.24, "-1": 4.03}, "formation_energy_with_fermi_level_in_mid_gap_eV": 1.19, "growth_for_these_energies": {"favours_the_defect": "most", "chemical_potentials_from_elements_at_0_K_eV": {"La": -8.11, "Hf": -9.21}, "in_equilibrium_with": ["O₂ gas at 1000 K and 1 bar", "solid La₂Hf₂O₇ from the Materials Project"]}, "unpaired_electrons": {"+1": 0, "0": 1, "-1": 0}, "capture_of_a_carrier": {"charge_before": 0, "captures": "electron", "zero_phonon_line_eV": 4.9, "relaxation_energy_eV": 1.24, "mean_phonon_energy_meV": 54, "huang_rhys_factor": 22.7, "classical_barrier_to_nonradiative_capture_eV": 2.71, "emission_peak_if_radiative_eV": 3.66, "emission_width_at_300_K_eV": 0.69}}, "ground_state": {"method": "r²SCAN", "program": "our DFT code", "energy_above_hull_meV_per_atom": 0, "magnetic_order": "none"}, "notes_on_the_results": {"notes": ["Aligned by the mean electrostatic potential, HSE06's valence-band top lies 0.69 eV below r²SCAN's, and its conduction-band bottom 0.45 eV above r²SCAN's, whose gap is 4.55 eV with the supercell's settings. These values leave out spin–orbit coupling, which hardly changes the ground state's gap. Unless it is said below, a deep level stays put while those edges move, so its depth changes by that edge's shift.", "With r²SCAN, VASP also relaxed the states that are stable or nearly so in a larger supercell, of 144 atoms whose images lie 12.4 Å apart, and corrected them likewise. That changed their energies by +0.05 eV at +1, −0.05 eV at 0 with the hole trapped and −0.08 eV at −1. The results include those changes, while the structures, the relaxation that follows a capture and any other state's energy are the first cell's. Counting from the valence-band top, the first cell alone gave (+1/0) unsettled at 0.64 eV; (0/−1) at 0.82 eV.", "The level (+1/0) isn't settled, since if the localised hole comes out too deep, it comes out too near the valence band. The crossing (+1/−1) doesn't depend on that, and lies 0.66 eV above the valence-band top. At the level (0/−1) the hole is localised on a pair of O that were 2.70 Å apart. Its energy is taken from the orbital that it empties, in the distorted cell with that orbital filled, since r²SCAN would spread it out, and moves with the valence-band top from r²SCAN to HSE06.", "At a charge of −1, it has 7 O at 2.23 to 2.45 Å, where Hf had 7 O at 2.04 to 2.25 Å. At a charge of +1, it has 7 O at 2.24 to 2.47 Å, where Hf had 7 O at 2.04 to 2.25 Å, and one O atom has moved 1.5 Å off its site. At a charge of 0 the defect has the localised hole. It is shared by two O, which close from 2.70 to 2.37 Å and hold 47% and 31% of its orbital.", "At a charge of 0 the defect can capture an electron from the conduction-band bottom, which frees 4.90 eV. The atoms then move, by 2.6 amu^½ Å in mass-weighted distance, and give 1.24 eV to phonons, so the emission peaks at 3.66 eV. Of that relaxation, 0.35 eV is the correction for the cell's size, mostly for the ions' polarisation beyond it. The motion and its forces are only those within the cell. By the forces that set off that motion, the phonons' mean energy is 54 meV, and so the Huang–Rhys factor is 23. That makes the band 0.61 eV wide at half its height in the cold, and 0.69 eV at 300 K. The two states' parabolas cross 2.7 eV up, which is the classical barrier to capture without light. Any error in HSE06's gap passes into these energies. Stiff modes rule the phonons' mean energy, so the Huang–Rhys factor is a lower bound. In our tests in GaN, this method's emission peaks were 0.15 to 0.9 eV too low.", "By this method a hole also traps itself in the perfect crystal, by 0.40 eV, so no more than the rest of its depth binds it to the defect.", "These numbers aren't settled, and are only for information. Counted from the valence-band top, the runs put the level (+1/0) at 0.54 eV.", "O₂ is taken as no richer than at 1000 K and 1 bar, and all else is at 0 K. With the Fermi level less than 1.66 eV below the conduction-band bottom its energy is below zero, so it would form until it had pushed the Fermi level back.", "The charge 0 is stable by only 0.13 eV, which is within this method's error, so it may not be stable at all. This La has no valence electron left to give once the defect's charge is −1, so at +1 the further holes are on the host's atoms, some of which may have formed a new bond. Only the nearest neighbours are listed, so longer bonds may be left out. HSE06 often makes so wide a gap too narrow, by a few tenths of an eV or, in the widest, by over 2 eV, so levels may lie further from one edge or both than is given, and one just inside the true gap may be missed. The edges' error also passes into the formation energies of charged states, and of those with a shallow or localised carrier."]}, "run_times": {"this_property": ["Our DFT code, r²SCAN single point (12 atoms, 72 k-points): 15 s on 4 vCPUs (Intel Xeon).", "Our DFT code, HSE06 single point with band energies (12 atoms, 40 k-points, bands at 5 k-points): 63 s on 16 vCPUs (Intel Xeon).", "Our DFT code, r²SCAN single point with band energies (12 atoms, 126 k-points, bands at 4 k-points): 15 s on 4 vCPUs (Intel Xeon).", "Our DFT code, r²SCAN DFPT Γ-point phonons, permittivity and Born charges with their ground state (12 atoms, 72 k-points, further k-points of its own for the field's response): 29 s on 16 vCPUs (Intel Xeon).", "pydefect, finite-size charge corrections, 35 runs: 2 to 3 s each on 4 vCPUs (AMD EPYC), summing to 88 s.", "Its runs, timed or not, include those on the perfect crystal, and any on an element, but not those behind its hull of competing phases."]}}